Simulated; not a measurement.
{"formula": "Y3Au3Sb4", "space_group": "I-43d", "property": "point defect", "of": {"defect": "Sn on Sb's site"}, "method": {"name": "r²SCAN supercell at one k-point, searched from several starting structures in PBEsol, corrected for its size, and set against HSE06's band edges", "program": "VASP 6.6.1, with our DFT code for the band edges and the permittivity, and pydefect 0.10.1 for the correction", "known_error": "Twenty-four acceptors' levels were 0.26 eV from measured ones on average, and mostly too deep; formation energies were 0.5 eV off for Schottky and Frenkel pairs, nearly all in halides, and a like calculation of neutral oxygen vacancies was 0.8 eV off."}, "notes": ["Only the nearest neighbours are listed, so longer bonds may be left out."], "caution": "Some of these results are doubtful; see the notes after them.", "values": {"host_band_gap_eV": 0.97, "stable_charges": [2, 0, -1], "further_charges_may_be_stable": true, "transition_levels": [{"charges": "+2/0", "above_valence_band_eV": 0.17, "below_conduction_band_eV": 0.8}, {"charges": "0/-1", "above_valence_band_eV": 0.19, "below_conduction_band_eV": 0.78}], "formation_energy_with_fermi_level_at_valence_band_top_eV": {"+2": 0.36, "+1": 0.55, "0": 0.69, "-1": 0.88}, "formation_energy_with_fermi_level_in_mid_gap_eV": 0.4, "growth_for_these_energies": {"favours_the_defect": "most", "chemical_potentials_from_elements_at_0_K_eV": {"Sn": -0.03, "Sb": -0.18}, "in_equilibrium_with": ["solid Au₂Sn₃ from our own calculations", "solid YSb from the Materials Project", "solid YAuSn (structure by analogy)"]}, "unpaired_electrons": {"+2": 1, "0": 1, "-1": 0}}, "structure": {"cell": {"a": 9.908}, "sites": [["Y", "12a", 0.375, 0, 0.25], ["Au", "12b", 0.875, 0, 0.25], ["Sb", "16c", 0.0867, 0.0867, 0.0867]], "relaxed_in": "r²SCAN", "starting_structure": "a measured one from the Crystallography Open Database"}, "ground_state": {"method": "r²SCAN", "program": "our DFT code", "energy_above_hull_meV_per_atom": 0, "magnetic_order": "none"}, "notes_on_the_results": {"notes": ["Charges from +3 to −1 were calculated, in a supercell of 60 atoms whose images lie 9.9 Å apart. There, at one mean-value k-point, away from Γ, VASP relaxed 15 defect structures with PBEsol, and then, with r²SCAN, the best at each charge that the defect held. A relaxation stops, often at its first step in the second functional, once it is predicted to gain under 4 meV more in the first or 8 meV in the second, and that gain is counted. One that runs out of steps may have up to 50 meV left. The size correction (after Kumagai and Oba) uses a static permittivity of 31.", "Aligned by the mean electrostatic potential, HSE06's valence-band top lies 0.16 eV below r²SCAN's, and its conduction-band bottom 0.02 eV above r²SCAN's, whose gap is 0.79 eV with the supercell's settings. These values leave out spin–orbit coupling, which narrows the ground state's gap by 0.07 eV. Unless it is said below, a deep level stays put while those edges move, so its depth changes by that edge's shift.", "The level (+2/0) takes more than one electron at once, but there the charge +1 lies 0.03 eV higher, so near that a negative U isn't shown. At a charge of +2 and 0 the hole has a wide orbital made of the band's own states, so that hole's energy is counted from the valence-band top, and moves with it from r²SCAN to HSE06.", "At a charge of −1, it has 3 Au at 2.77 Å and 6 Y at 3.30 to 3.48 Å, where Sb had 3 Au at 2.78 Å and 6 Y at 3.39 to 3.47 Å. At a charge of 0, with one unpaired electron, it has 3 Au at 2.75 Å and 6 Y at 3.42 to 3.45 Å, where Sb had 3 Au at 2.78 Å and 6 Y at 3.39 to 3.47 Å. At a charge of +2, with one unpaired electron, it has 3 Au at 2.69 Å and 3 Y at 3.20 to 3.24 Å, where Sb had 3 Au at 2.78 Å and 6 Y at 3.39 to 3.47 Å (of which 3 Y are now 3.94 to 3.98 Å away), and lies 0.7 Å off the site.", "The following capture's numbers are only for information, and aren't settled, since a carrier has a wide orbital, which so small a cell confines. At a charge of 0 the defect can capture an electron from the conduction-band bottom, which frees 0.78 eV. The atoms then move, by 2.4 amu^½ Å in mass-weighted distance, and give 0.12 eV to phonons, so the emission peaks at 0.66 eV. By the forces that set off that motion, the phonons' mean energy is 14 meV, and so the Huang–Rhys factor is 8.7. That makes the band 0.10 eV wide at half its height in the cold, and 0.19 eV at 300 K. The two states' parabolas cross 0.88 eV up, which is the classical barrier to capture without light. Any error in HSE06's gap passes into these energies.", "That near the valence-band top, and at so high a charge, (+2/0) may not lie in the gap at all, given the error of the correction for the cell's size.", "With the Fermi level less than 0.09 eV below the conduction-band bottom its energy is below zero, so it would form until it had pushed the Fermi level back.", "The remaining notes are on the crystal's structure and ground state.", "Without spin–orbit coupling, a narrow gap in r²SCAN of a compound of Sb, Te, Hg or Tl can be too wide as well as too narrow."]}, "run_times": {"this_property": ["Our DFT code, r²SCAN single point (20 atoms, 3×3×3 k-mesh): 10 s on 4 vCPUs (AMD EPYC).", "Our DFT code, HSE06 single point with band energies (20 atoms, 32 k-points, bands at 1 k-point): 2.7 min on 16 vCPUs (AMD EPYC).", "Our DFT code, r²SCAN single point with band energies (20 atoms, 32 k-points, bands at 4 k-points): 15 s on 4 vCPUs (AMD EPYC).", "Our DFT code, r²SCAN DFPT Γ-point phonons, permittivity and Born charges with their ground state (20 atoms, 4×4×4 k-mesh, further k-points of its own for the field's response): 4.9 min on 16 vCPUs (AMD EPYC).", "pydefect, finite-size charge corrections, 19 runs: 2 to 3 s each on 4 vCPUs (AMD EPYC), summing to 55 s.", "Its runs, timed or not, include those on the perfect crystal, and any on an element, but not those behind its hull of competing phases."]}}